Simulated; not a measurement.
{"step": "SiHCl3* → SiHCl2* + Cl*", "covered_by": "Rh*, 32 in the cell, or 20.2 a nm²", "face": "MnP-type RhSi(011)", "about": "Part of a network of reactions for the thermal atomic layer deposition of RhSi on itself. The slab was cut from the crystal at rev-vdW-DF2's lattice (a = 5.570, b = 3.107, c = 6.393 Å), and is 7.0 Å thick, with its lowest 50% of atoms held and Si outermost. In rev-vdW-DF2 it had the lowest surface energy of 38 endings of 9 low-index faces that aren't polar, each in its smallest cell, at chemical potentials midway between those of the film's equilibria with its two neighbouring solids. In rev-vdW-DF2's tests of this slab with Cl, CO and an adatom, a finer k-mesh than the energies' moved an energy of adsorption by up to 0.02 eV (1.2%), and more held layers by 0.05 eV (3.8%), where the percentages are of those energies' mean size. The film is taken to be this form of the crystal, though it may grow in another, or be amorphous.", "method": "Plane-wave PAW DFT in our DFT code. rev-vdW-DF2 made the structures and vibrations, from starts that learned potentials proposed, and r²SCAN+rVV10, optB88-vdW and RPBE are single points on those structures. optB88-vdW is close kin to rev-vdW-DF2, so their agreement shows little. RPBE has no dispersion, so it binds large fragments too weakly, to the slab and to each other. A star marks what is adsorbed. Energies are electronic, with no zero-point energy unless they say so. PET-MAD ran with D3 dispersion. The slab is Rh48Si48, with its lowest 48 atoms held, in a cell of 1.58 nm² by 27.5 Å, with a dipole correction. Its k-mesh is 2×2 shifted for structures and 2×2 shifted for energies, which are extrapolated from a Gaussian smearing of 0.2 eV. Each energy had a search for lower electronic states. rev-vdW-DF2's also tested for a magnet, and the other methods have spin only where it found one. In a bond or a structure the slab's atoms are marked (s) and the layer's (l), and z is from the slab's highest atom under the layer alone. Atoms count as bonded within 1.22 times the sum of their covalent radii plus 0.1 Å, and hollows of different stacking aren't told apart. Wavenumbers are with the slab held still, so by the reduced mass the stretch of a bond to one of its atoms is too low, by up to about half where that atom is much the lighter. The layer is held still too, so the stretch of a heavy atom's bond to one of its light atoms can be several times too low. The layer serves as the surface. Its atoms stay near their places in the lowest arrangement found in which all touch the slab, and none of the slab's moves by over about 1.8 Å. Each energy is taken against that layer alone. Whatever the equation names is added to the whole layer. Whether such a layer would form, or last at a process's temperature, isn't tested here. Each reactant and product is at its lowest found, in a cell of its own with the whole layer. But SiHCl3* was sought by landing the free molecule, so a lower form may lie behind a barrier. A path may pass through such a form, and the values still count from the given one.", "the_layer_alone_in_rev-vdW-DF2": {"copies_by_their_bonds": {"Rh to 4 Rh and 2 Si": 8, "Rh to 1 Rh and 2 Si": 8, "Rh to 1 Si": 8, "Rh to 1 Rh and 1 Si": 8}, "contacts_of_bonding_length_between_copies": {"Rh–Rh": 96}, "it_rebuilds_the_face": "It moves atoms of the slab by up to about 0.8 Å."}, "search": "The learned potential PET-MAD began 18 scans and 40 guesses with the bonds half made, and refined the lowest. DFT tried 3 of its lowest paths, and a lower one may exist. Moves between sites are taken to be faster than the step.", "known_errors": ["Against 15 barriers of small molecules on Ru, Rh, Ir and NiAl, derived from measurements (three are those of functionals that match molecular beams, one of them RPBE), the mean absolute error was 0.41 eV (46% of the mean size) in rev-vdW-DF2, 0.50 (55%) in r²SCAN+rVV10, 0.35 (39%) in optB88-vdW and 0.16 (18%) in RPBE. On average rev-vdW-DF2 put the 7 from the gas 0.56 eV (77%) too low, the 5 splittings on the surface 0.29 eV (31%) too low and the 3 recombinations 0.28 eV (22%) too high. In rev-vdW-DF2, 29 differences between them of over 0.2 eV (0.87 on average) were 58% off, and 86% had the right sign. So rev-vdW-DF2 missed our pass mark (0.2 eV and 25%, with differences under 50% off and 85% right in sign). RPBE met it. Trends between faces are barely tested. No measured case had a halogen, a precursor or a large ligand, or was on Mo or a silicide.", "That check is of clean faces. Among spectators only two values were checked, water's binding among O on Ru and CO's barrier to burning among O on Rh (with 0.44 of a layer, against the measured 0.5), and the mean absolute error was 0.18 eV (20% of the mean size) in rev-vdW-DF2, 0.33 (37%) in r²SCAN+rVV10, 0.18 (21%) in optB88-vdW and 0.27 (30%) in RPBE. These are too few for a pass.", "A lower arrangement may exist. A fragment that is no step's reactant has seldom had such a start.", "Of 161 random states and tops on covered faces, a search twice as long from another seed found one lower by over 0.1 eV for 29 (18%), by 1.12 eV at most, and only a higher one for 25. It found one for 1 of the 2 that had none.", "In 14 random cases with no spin in the narrower cells, VASP's r²SCAN+rVV10 gave the saddles' heights over their two ends within 0.008 eV of this program's on average (1.0% of their mean size), and 0.04 eV at worst."], "outcome": "The top is a saddle that was converged on DFT's forces, with a negative curvature along its mode. DFT relaxations from its two sides gave the structures before and after it. Those could stop at 0.05 eV/Å, so either may be a shelf and no true minimum. The saddle's mode hardly changes the reacting Si–Cl distance, so it's mainly another motion, such as a turn, a slide or an approach to the slab.", "top_above_the_reactants_eV": {"covered": {"rev-vdW-DF2": 0.12, "r²SCAN+rVV10": 0.13, "optB88-vdW": 0.15, "RPBE": 0.34, "range": "0.22 eV, 119% of their mean size (0.03 eV without RPBE)"}}, "top_above_the_free_molecule_eV": {"covered": {"rev-vdW-DF2": -0.7, "r²SCAN+rVV10": -0.96, "optB88-vdW": -0.73, "RPBE": 0.59, "range": "1.55 eV, 208% of their mean size (0.26 eV without RPBE)", "signs": "differ, but only by RPBE's"}}, "top_above_the_products_eV": {"covered": {"rev-vdW-DF2": 2.85, "r²SCAN+rVV10": 3.16, "optB88-vdW": 2.66, "RPBE": 2.7, "range": "0.50 eV, 18% of their mean size (0.50 eV without RPBE)"}}, "reaction_energy_eV": {"covered": {"rev-vdW-DF2": -2.73, "r²SCAN+rVV10": -3.03, "optB88-vdW": -2.51, "RPBE": -2.36, "range": "0.67 eV, 25% of their mean size (0.52 eV without RPBE)", "signs": "agree"}}, "rates": {"about": "By transition-state theory, at kT/h over the highest in free energy of the top and the two sides, with no tunnelling, diffusion or count of equivalent paths. Where two fragments meet, a constant is per site, and is to be multiplied by both coverages. The adsorbate's atoms vibrate harmonically on a rigid slab, with imaginary modes and those under 50 cm⁻¹ raised to that, which understates the entropy of what is loosely bound. They leave out the layer's own vibrations and the entropy of its arrangements.", "°C": [200, 300, 400], "forward": {"rev-vdW-DF2_zero_point_change_to_the_top_eV": -0.02, "rev-vdW-DF2_prefactor_over_the_top_at_300_°C_per_s": "2.6e+12", "log10_rate_constant_per_s": {"rev-vdW-DF2": [11.3, 11.5, 11.7], "r²SCAN+rVV10": [11.2, 11.4, 11.6], "optB88-vdW": [11.0, 11.2, 11.4], "RPBE": [9.0, 9.6, 10.0], "range": [2.3, 1.9, 1.7], "range_without_RPBE": [0.3, 0.3, 0.3]}}, "backward": {"rev-vdW-DF2_zero_point_change_to_the_top_eV": 0.06, "rev-vdW-DF2_prefactor_over_the_top_at_300_°C_per_s": "1.2e+13", "log10_rate_constant_per_s": {"rev-vdW-DF2": [-17.8, -12.4, -8.7], "r²SCAN+rVV10": [-21.2, -15.2, -11.0], "optB88-vdW": [-15.8, -10.8, -7.3], "RPBE": [-16.2, -11.1, -7.5], "range": [5.4, 4.4, 3.7], "range_without_RPBE": [5.4, 4.4, 3.7]}}, "from_the_gas": {"about": "Of an ideal gas that is trapped at every collision, and then either leaves or takes this step, on 15 sites a nm².", "collisions_per_site_and_s_at_10_Pa": [6900.0, 6300.0, 5800.0], "log10_chance_per_collision": {"rev-vdW-DF2": [0.0, 0.0, 0.0], "r²SCAN+rVV10": [0.0, 0.0, 0.0], "optB88-vdW": [0.0, 0.0, 0.0], "RPBE": [-10.8, -9.5, -8.6], "range": [10.8, 9.5, 8.6], "range_without_RPBE": [0.0, 0.0, 0.0]}}}, "in_rev-vdW-DF2": {"apart": {"SiHCl3*": "Cl to 1 Rh (×2)", "Cl*": "Cl to 3 Rh", "SiHCl2*": "Cl to 1 Rh (×2); Si to 3 Rh; H to 1 Rh"}, "along_the_path": {"before": {"eV_against_the_top_on_the_structures_mesh": -0.07, "parting_Si2–Cl5_Å": 2.06, "bonded": "Cl to 1 Rh (×3)"}, "top": {"eV_against_the_top_on_the_structures_mesh": 0.0, "parting_Si2–Cl5_Å": 2.09, "bonded": "Cl to 1 Rh (×3)"}, "after": {"eV_against_the_top_on_the_structures_mesh": -2.08, "parting_Si2–Cl5_Å": 3.79, "bonded": "Cl to 1 Rh (×2); Si to 2 Rh; Cl to 3 Rh"}}, "at_the_top": {"bonds_to_the_slab_Å": {"Cl1–Rh(l)": [2.36], "Cl4–Rh(l)": [2.49], "Cl5–Rh(l)": [2.49]}, "own_bonds_Å": {"Cl1–Si2": 2.12, "Si2–H3": 1.48, "Si2–Cl4": 2.09, "Si2–Cl5": 2.09}, "bader_charge_e": -0.07, "bader_charges_e": {"Cl1": -0.66, "Si2": 2.6, "H3": -0.61, "Cl4": -0.7, "Cl5": -0.69}, "work_function_eV": {"the_layer_alone": 5.11, "with_it": 4.61}, "wavenumbers_cm-1": "104i 37 43 56 105 112 140 142 189 343 479 495 757 766 2196", "structure_Å": "Cl1 0.00 0.00 4.71; Si2 1.27 -1.68 4.88; H3 1.35 -1.80 6.36; Cl4 3.26 -1.31 4.35; Cl5 0.52 -3.56 4.36; Rh(l) -0.40 0.66 2.48; Rh(l) 4.46 -2.45 2.49; Rh(l) -1.10 -3.20 2.50"}}, "notes": ["SiHCl3* is taken as it lands from the gas, with no full bond from its Si to the slab. A form with one may be much lower, and may be the one in which it lands on another face.", "The clean face's top is no saddle.", "In RPBE the reactant lies above the free molecule at this structure, so barriers and rates from that state mean little there."], "doubts": ["Some of these results are doubtful; see the notes after them."], "notes_on_the_results": {"doubts": ["In rev-vdW-DF2 1 of 5 starts of SiHCl3* didn't stay as they were. The lowest of those became SiCl3* + H*, 1.75 eV below the given state, which may be short-lived.", "On PET-MAD 77 of 112 starts of SiHCl3* broke up, so it may split as it lands. Its state is only the lowest that stayed whole."]}, "run_times": ["a search for a fragment's layers with the learned potential PET-MAD (132 atoms): 3,037 s on 16 vCPUs (AMD EPYC).", "anneals by molecular dynamics, and relaxations with a learned potential, and not DFT (128 atoms): 124 s on one shared H100.", "relaxations with a learned potential, and not DFT (128 atoms): 2 s on one shared H100.", "rev-vdW-DF2 relaxation of a slab in our DFT code, 4 runs (128 atoms): 249 to 654 s each on 16 vCPUs (AMD EPYC).", "rev-vdW-DF2 single point on a slab in our DFT code, with a search for lower electronic states, 4 runs (128 to 133 atoms): 83 to 788 s each on 16 vCPUs (AMD EPYC, Intel Xeon).", "a search for a fragment's poses with the learned potential PET-MAD (133 atoms): 1,121 s on 16 vCPUs (AMD EPYC).", "a search for a step's saddles with the learned potential PET-MAD (133 atoms): 2,394 s on 16 vCPUs (Intel Xeon).", "rev-vdW-DF2 search for a saddle and its ends in our DFT code, with the learned potential PET-MAD choosing the steps (133 atoms): 7,462 s on 16 vCPUs (Intel Xeon).", "r²SCAN+rVV10 single point on a slab in our DFT code, with a search for lower electronic states, 2 runs (128 to 133 atoms): 228 to 419 s each on 16 vCPUs (AMD EPYC, Intel Xeon).", "optB88-vdW single point on a slab in our DFT code, with a search for lower electronic states, 2 runs (128 to 133 atoms): 60 to 153 s each on 16 vCPUs (AMD EPYC, Intel Xeon).", "RPBE single point on a slab in our DFT code, with a search for lower electronic states, 2 runs (128 to 133 atoms): 65 to 66 s each on 16 vCPUs (Intel Xeon).", "rev-vdW-DF2 force constants of an adsorbate by finite differences in our DFT code (133 atoms): 3,882 s on 16 vCPUs (Intel Xeon)."]}